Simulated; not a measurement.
{"formula": "Ca2Zn3InGa4", "space_group": "P-4m2", "property": "Bader charges", "method": {"name": "r²SCAN, with Bader's analysis of the density", "program": "our DFT code", "known_error": "In our tests on over 100 crystals, our DFT code's and VASP's mean charges of an element differed by 0.01 e in the median, and by about 0.3 e at most, in perchlorates, where our DFT code's match a calculation with all the electrons."}, "notes": ["Sites are numbered by element in the order of the structure's list, and are given only where an element's atoms differ by 0.05 e or more.", "A Bader charge is not an oxidation state: in a salt it's usually smaller, and in an alloy it also counts how the atoms share the space.", "Our own script averages the atoms' charges, and gives any maximum of the density on a bond between two like atoms of a non-metal or metalloid to those atoms.", "Electrons between the atoms, as in an electride, count as an atom's unless the density has a maximum there."], "structure": {"cell": {"a": 4.187, "c": 11.265}, "sites": [["Ca", "2g", 0, 0.5, 0.2596], ["Zn", "1a", 0, 0, 0], ["Zn", "2g", 0, 0.5, 0.634], ["In", "1b", 0.5, 0.5, 0], ["Ga", "1c", 0.5, 0.5, 0.5], ["Ga", "1d", 0, 0, 0.5], ["Ga", "2g", 0, 0.5, 0.8503]], "relaxed_in": "r²SCAN", "starting_structure": "a calculated one from the Alexandria database"}, "values": {"mean_charges_e": {"Ca": 1.4, "Zn": -0.31, "In": -0.06, "Ga": -0.45}, "charges_of_unlike_sites_e": {"Zn1": -0.11, "Zn2": -0.41, "Ga1": -0.26, "Ga2": -0.27, "Ga3": -0.64}, "mean_basin_volumes_Å3": {"Ca": 14.7, "Zn": 19.0, "In": 23.3, "Ga": 22.0}}, "ground_state": {"method": "r²SCAN", "program": "our DFT code", "energy_above_hull_meV_per_atom": 29, "magnetic_order": "none"}, "run_times": {"this_property": ["Our DFT code, r²SCAN single point with Bader charges (10 atoms, 432 k-points): 31 s on 4 vCPUs (AMD EPYC)."]}}